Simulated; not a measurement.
{"material": "amorphous C₅₅H₃₃Si₁₂ at 2.372 g/cm³", "family": "covalent amorphous films", "design": {"base": "C", "second": "Si", "second_percent": 12, "third": "H", "third_percent": 33, "fourth": null, "fourth_percent": 0, "packing": 95}, "nominal_atomic_percent": {"C": 55.0, "H": 33.0, "Si": 12.0}, "method": "One cell of this glass, which learned potentials quenched from the melt and DFT then relaxed. One cell's values scatter about the glass's. Springs hindered gas molecules from forming while it was hot, and where there is Si they also hinder any O from bonding to C or H. The density is an input. So fast a quench leaves far more dangling bonds than a real film has, and the composition may really crystallise or unmix. VASP then calculated the cells in r²SCAN+rVV10 at one k-point, without spin. A cell counts as relaxed if no force is over 0.15 eV/Å. A learned potential proposes how the ions follow a strain or a field, and directions in which it slides are pinned. That can leave one cell's modulus a fifth too high. The moduli are Voigt's averages, an upper bound. Neighbours are counted within 0.4 Å of the sum of their covalent radii but not across four-membered rings, and their means are over the atoms other than hydrogen. The mean bond length averages each kind of bond's median, and leaves out bonds to hydrogen. The formation energy is from the elements' crystals and molecules, whose runs had their own cutoff and k-meshes, with no correction. The electrons' responses are plain r²SCAN's. The spectrum is of independent electrons on a finer mesh, with the empty bands raised by HSE06's shift. The index is at 633 nm, from ε∞ in a finite field, with that spectrum's dispersion. A defect's absorption can pull a cell's index below √ε∞.", "check_against_measurements": {"summary": "Against measurements on deposited films, at their measured densities, this method's mean error, and its root-mean-square error in a change, were: Young's modulus 15% high and 31% (9 cases, and 4 with no value); index 31% high and 76% (10 cases, and 7 with no value); dielectric constant κ 4% low and 23% (13 cases, and 1 with no value). Over amorphous materials of all sorts, they were 1% high and 2% for 50 bond lengths, and 1% high and 13% for 53 coordination numbers. The index did no better than predicting no change. No formation energy or thermal conductivity was compared.", "properties": {"Young's modulus": {"bar": "missed, with an error in a change of 31%, against a bar of 22% and 143% for predicting no change", "least_change_taken_as_resolved": "37%"}, "dielectric constant κ": {"bar": "missed, with an error in a change of 23%, against a bar of 15% and 40% for predicting no change", "least_change_taken_as_resolved": "27%"}, "mean bond length": {"bar": "missed, with an error in a change of 2.7% among films, against a bar of 2% and 22% for predicting no change", "least_change_taken_as_resolved": "4%"}, "mean coordination number": {"bar": "missed, with an error in a change of 13% (15% among films), against a bar of 10% and 69% for predicting no change", "least_change_taken_as_resolved": "17%"}}, "failed": {"refractive index": "an error in a change of 76%, against a bar of 3.5% and 18% for predicting no change"}}, "atoms_in_the_cell": {"C": 73, "H": 44, "Si": 16}, "density_g_per_cm3": 2.372, "youngs_modulus_gpa": 185.317, "mean_coordination": 3.618, "mean_bond_length_angstrom": 1.67, "formation_energy_ev_per_atom": 0.302, "pressure_gpa": 13.328, "bulk_modulus_gpa": 154.248, "shear_modulus_gpa": 71.289, "failures": [], "structure_from_the_learned_potential": {"cubic_cell_side_angstrom": 9.863, "positions_angstrom": {"C": [[7.201, 6.659, 5.999], [9.525, 0.488, 5.468], [3.65, 6.105, 4.577], [6.562, 9.103, 5.91], [2.294, 8.559, 0.683], [5.371, 0.109, 0.122], [2.63, 6.247, 0.925], [8.014, 4.815, 2.417], [3.547, 5.867, 5.944], [1.732, 1.746, 1.881], [0.622, 5.001, 1.913], [9.448, 5.657, 6.634], [2.517, 3.316, 0.263], [8.71, 6.379, 5.465], [1.482, 0.776, 8.225], [9.008, 6.547, 0.874], [8.436, 1.844, 7.898], [4.445, 7.308, 4.189], [8.348, 2.376, 2.508], [8.357, 5.266, 7.598], [2.549, 2.836, 1.563], [0.596, 6.44, 7.428], [7.183, 8.178, 8.124], [2.013, 3.022, 7.812], [9.114, 1.91, 5.388], [8.819, 9.852, 1.773], [2.469, 1.294, 6.044], [3.146, 4.983, 3.887], [5.44, 7.462, 0.176], [5.586, 8.729, 1.037], [9.402, 7.615, 5.038], [4.164, 7.452, 9.21], [4.421, 8.956, 2.055], [0.878, 7.475, 4.353], [7.819, 9.408, 8.461], [2.752, 4.135, 7.482], [6.99, 7.971, 6.721], [3.944, 0.512, 0.307], [6.191, 4.605, 9.672], [7.385, 3.497, 2.441], [7.74, 7.185, 0.647], [4.334, 8.568, 8.2], [3.975, 7.742, 2.819], [5.166, 2.308, 7.827], [1.689, 1.316, 3.288], [2.965, 7.437, 0.24], [6.561, 0.562, 6.705], [1.999, 1.704, 7.246], [5.247, 0.844, 7.474], [0.387, 7.127, 0.993], [7.661, 0.631, 7.688], [4.123, 6.178, 8.253], [1.251, 1.431, 9.399], [0.277, 9.669, 1.155], [1.336, 6.109, 1.291], [9.089, 5.089, 1.351], [1.06, 1.021, 0.884], [1.21, 9.243, 7.91], [3.849, 6.748, 6.935], [1.506, 2.873, 9.185], [8.222, 1.343, 1.406], [3.239, 4.44, 6.144], [3.316, 4.941, 8.501], [3.679, 5.217, 1.044], [0.904, 8.484, 0.946], [6.774, 7.237, 9.222], [3.332, 9.48, 1.106], [2.436, 4.1, 4.902], [7.01, 5.372, 6.854], [4.031, 8.144, 6.898], [5.046, 9.699, 8.541], [8.938, 2.604, 6.701], [3.253, 4.423, 9.765]], "H": [[8.386, 6.011, 8.388], [1.973, 0.259, 3.383], [9.246, 1.593, 8.57], [2.523, 0.224, 5.896], [1.432, 6.812, 6.849], [0.593, 3.471, 9.374], [0.094, 4.777, 6.25], [9.546, 0.006, 4.5], [0.655, 0.386, 5.858], [9.037, 0.056, 2.849], [7.856, 2.601, 8.506], [4.089, 2.369, 4.285], [8.264, 3.433, 6.533], [8.917, 4.403, 0.514], [8.861, 9.793, 6.107], [1.582, 8.233, 4.699], [1.677, 8.551, 8.59], [4.134, 2.552, 8.072], [8.466, 9.426, 9.33], [4.095, 6.881, 2.187], [1.051, 4.022, 1.833], [0.995, 5.809, 8.222], [0.594, 5.226, 2.983], [2.892, 7.83, 2.922], [8.526, 4.333, 8.116], [0.017, 3.068, 6.988], [8.727, 8.174, 4.388], [9.518, 8.205, 5.935], [8.789, 1.729, 0.557], [1.338, 6.514, 4.552], [9.383, 2.715, 2.581], [0.014, 2.475, 4.858], [1.533, 8.957, 6.92], [6.607, 1.41, 6.015], [0.659, 1.312, 3.62], [5.375, 2.88, 6.919], [4.437, 0.709, 6.749], [0.788, 7.571, 3.274], [3.447, 1.159, 9.483], [4.213, 3.922, 6.004], [0.093, 7.259, 7.922], [9.694, 4.113, 4.351], [1.413, 4.444, 5.055], [0.138, 9.07, 7.976]], "Si": [[5.616, 2.764, 2.544], [6.021, 5.719, 8.331], [6.09, 2.983, 9.262], [6.581, 4.17, 5.323], [5.408, 5.723, 0.966], [6.066, 6.343, 4.459], [4.913, 0.472, 3.384], [6.952, 9.562, 4.053], [4.669, 8.806, 5.314], [8.48, 4.928, 4.258], [6.431, 1.429, 0.849], [3.655, 4.053, 2.447], [2.646, 2.282, 4.581], [7.372, 8.61, 1.784], [6.97, 6.302, 2.389], [7.635, 1.969, 4.23]]}}, "structure_relaxed_by_dft": {"cubic_cell_side_angstrom": 9.863, "positions_angstrom": {"C": [[7.201, 6.617, 6.038], [9.549, 0.447, 5.468], [3.659, 6.121, 4.573], [6.594, 9.078, 5.915], [2.309, 8.564, 0.723], [5.369, 0.135, 0.105], [2.606, 6.236, 0.92], [8.006, 4.785, 2.427], [3.553, 5.882, 5.943], [1.691, 1.747, 1.852], [0.635, 4.994, 2.001], [9.433, 5.643, 6.695], [2.533, 3.305, 0.261], [8.693, 6.346, 5.508], [1.468, 0.783, 8.155], [9.016, 6.535, 0.951], [8.429, 1.883, 7.895], [4.481, 7.316, 4.19], [8.377, 2.387, 2.445], [8.334, 5.188, 7.625], [2.54, 2.837, 1.551], [0.521, 6.459, 7.541], [7.199, 8.169, 8.151], [2.013, 3.03, 7.789], [9.206, 1.886, 5.384], [8.801, 0.038, 1.693], [2.497, 1.332, 5.981], [3.126, 5.018, 3.883], [5.454, 7.484, 0.189], [5.588, 8.765, 1.031], [9.394, 7.576, 5.049], [4.175, 7.47, 9.222], [4.454, 8.984, 2.066], [0.913, 7.44, 4.466], [7.834, 9.42, 8.478], [2.722, 4.162, 7.47], [7.014, 7.934, 6.762], [3.937, 0.523, 0.294], [6.17, 4.615, 9.698], [7.389, 3.468, 2.423], [7.728, 7.161, 0.743], [4.317, 8.592, 8.213], [3.99, 7.771, 2.832], [5.134, 2.316, 7.725], [1.657, 1.274, 3.248], [2.962, 7.454, 0.25], [6.593, 0.554, 6.697], [1.993, 1.724, 7.183], [5.272, 0.834, 7.423], [0.382, 7.125, 1.065], [7.676, 0.641, 7.708], [4.101, 6.195, 8.263], [1.265, 1.419, 9.353], [0.272, 9.667, 1.128], [1.343, 6.098, 1.346], [9.109, 5.069, 1.407], [1.055, 1.018, 0.839], [1.239, 9.242, 7.841], [3.835, 6.765, 6.942], [1.532, 2.853, 9.172], [8.229, 1.39, 1.32], [3.213, 4.452, 6.136], [3.28, 4.973, 8.51], [3.673, 5.215, 1.053], [0.909, 8.479, 0.991], [6.78, 7.23, 9.257], [3.349, 9.503, 1.138], [2.361, 4.174, 4.901], [6.996, 5.318, 6.855], [4.026, 8.155, 6.908], [5.032, 9.727, 8.523], [8.973, 2.602, 6.679], [3.262, 4.427, 9.764]], "H": [[8.341, 5.886, 8.466], [2.218, 0.323, 3.325], [9.23, 1.681, 8.593], [2.515, 0.261, 5.796], [1.38, 6.854, 7.008], [0.618, 3.462, 9.378], [0.129, 4.787, 6.32], [9.394, 9.803, 4.521], [0.721, 0.287, 5.719], [9.008, 0.105, 2.776], [7.79, 2.629, 8.427], [3.892, 2.511, 3.983], [8.284, 3.408, 6.449], [8.976, 4.383, 0.556], [8.929, 9.815, 6.199], [1.457, 8.388, 4.54], [1.707, 8.576, 8.557], [4.077, 2.528, 7.875], [8.541, 9.409, 9.304], [4.061, 6.908, 2.192], [1.069, 4.014, 1.942], [0.894, 5.819, 8.346], [0.591, 5.239, 3.068], [2.909, 7.897, 2.968], [8.513, 4.234, 8.1], [0.025, 3.096, 6.993], [8.746, 8.087, 4.327], [9.454, 8.2, 5.933], [8.805, 1.796, 0.483], [1.495, 6.694, 4.997], [9.409, 2.748, 2.506], [0.133, 2.427, 4.865], [1.606, 8.957, 6.861], [6.665, 1.395, 5.992], [0.651, 1.004, 3.543], [5.408, 2.862, 6.81], [4.476, 0.673, 6.671], [0.898, 7.166, 3.414], [3.452, 1.202, 9.486], [4.168, 3.887, 5.96], [9.837, 7.264, 8.022], [9.672, 4.081, 4.389], [1.357, 4.578, 5.057], [0.169, 9.05, 7.879]], "Si": [[5.619, 2.732, 2.546], [6.018, 5.728, 8.335], [5.916, 3.022, 9.219], [6.525, 4.113, 5.31], [5.392, 5.747, 0.978], [6.082, 6.336, 4.483], [4.929, 0.451, 3.422], [6.993, 9.557, 4.045], [4.718, 8.802, 5.358], [8.461, 4.889, 4.285], [6.432, 1.482, 0.766], [3.662, 4.039, 2.473], [2.523, 2.346, 4.526], [7.384, 8.662, 1.776], [6.947, 6.266, 2.407], [7.719, 1.981, 4.224]]}}, "run_times": ["melt and quenches on learned NEPs in LAMMPS, and an anneal on PET-MAD-S 1.6, 6 runs (127 to 133 atoms): 4,499 to 6,171 s each on 4 vCPUs (Intel Xeon).", "r²SCAN+rVV10 relaxation in VASP, 4 runs (127 to 133 atoms): 420 to 836 s each on 16 vCPUs (AMD EPYC, Intel Xeon).", "r²SCAN response to a field in VASP, with no result: 3,375 s on 16 vCPUs (AMD EPYC).", "r²SCAN+rVV10 elastic constants in VASP, 4 runs (127 to 133 atoms): 607 to 1,584 s each on 16 vCPUs (AMD EPYC, Intel Xeon).", "HSE06 levels in VASP, 2 runs (127 to 133 atoms): 54 to 71 s each on 16 vCPUs (AMD EPYC, Intel Xeon).", "r²SCAN optical spectrum in VASP, 2 runs (127 to 133 atoms): 249 to 333 s each on 16 vCPUs (AMD EPYC).", "r²SCAN response to a field in VASP (127 atoms): 1,127 s on 16 vCPUs (Intel Xeon).", "r²SCAN+rVV10 force constants in VASP (127 atoms): 714 s on 16 vCPUs (Intel Xeon)."]}